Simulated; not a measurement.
{"formula": "CuInTe2", "space_group": "P-4m2", "property": "dielectric response", "method": {"name": "r²SCAN perturbation theory for the field, and r²SCAN+rVV10 finite displacements for the vibrations, at 0 K", "program": "dft"}, "notes": ["In our tests on crystals that have gaps under 1.5 eV and no Pb or Bi, the electronic permittivity was up to 40% off.", "Our six compounds of Cu had electronic permittivities 15 to 38% too high.", "The indices and the reflectance, at normal incidence, hold well below the gap and above the vibrations, and the polarisability is by Clausius and Mossotti's relation. A single permittivity is a mean over directions, and the single index and the reflectance follow from the mean electronic permittivity. The principal indices are listed lowest first, and the birefringence is their spread.", "Tensors have x along a and y in the plane of a and b, and a Born tensor is that of the atom at its site's listed position, with a row for each direction of the field.", "The listed frequencies are harmonic, at Γ and transverse, with each degenerate set given once. Stability away from Γ wasn't calculated.", "The static permittivity is for a cell that keeps its shape, so it leaves out any part from a piezoelectric strain.", "The remaining notes are on the crystal's structure and ground state.", "The ground state's two gaps alone don't show whether spin–orbit coupling has inverted the bands.", "r²SCAN+rVV10 puts Cu's and Ag's filled d levels too high, so such a compound's gap is typically 0.6 to 1.1 eV too narrow, and can close.", "With spin–orbit coupling a gap in r²SCAN+rVV10 is usually too narrow, unless the bands are inverted, so it needn't be nearer the real one than the gap without."], "caution": "Some of these results are doubtful; see the notes after them.", "values": {"static_permittivity": 14.1, "electronic_permittivity": 11.8, "ionic_permittivity": 2.25, "refractive_index": 3.44, "principal_refractive_indices": [3.399, 3.399, 3.524], "birefringence": 0.125, "reflectance_below_the_gap": 0.302, "electronic_polarisability_Å3_per_formula_unit": 22.3, "static_permittivity_tensor": [[14.2, 0, 0], [0, 14.2, 0], [0, 0, 13.9]], "electronic_permittivity_tensor": [[11.6, 0, 0], [0, 11.6, 0], [0, 0, 12.4]], "born_charges_e": [{"site": "Cu", "mean": 0.85, "tensor": [[0.95, 0, 0], [0, 0.95, 0], [0, 0, 0.66]]}, {"site": "In", "mean": 2.79, "tensor": [[2.81, 0, 0], [0, 2.81, 0], [0, 0, 2.75]]}, {"site": "Te", "mean": -1.82, "tensor": [[-2.62, 0, 0], [0, -1.14, 0], [0, 0, -1.7]]}], "infrared_active_frequencies_cm-1": [46, 136, 162, 168, 182], "permittivity_that_each_adds": [0.22, 0.04, 1.5, 0.02, 0.47], "other_optical_frequencies_cm-1": [141], "highest_polar_longitudinal_frequency_cm-1": 192}, "measured": ["Measured on CuInTe2 (chalcopyrite, I-42d): electronic permittivity 9.2.", "Measured on CuInTe2 (I-42d): electronic permittivity 9.2 (298 K).", "Measured on CuInTe2 (I-42d): refractive index 3.05 (300 K, long-wavelength limit).", "Measured on CuInTe2 (chalcopyrite, I-42d): refractive index 3.4.", "Measured on CuInTe2 (I-42d): static permittivity 12.9 (along c, 300 K, infrared reflectivity).", "Measured on CuInTe2 (I-42d): static permittivity 10.5 (in the basal plane, 300 K, infrared reflectivity)."], "structure": {"cell": {"a": 4.39, "c": 6.194}, "sites": [["Cu", "1a", 0, 0, 0], ["In", "1c", 0.5, 0.5, 0.5], ["Te", "2g", 0, 0.5, 0.217]], "relaxed_in": "r²SCAN+rVV10", "starting_structure": "a calculated one from the Materials Project"}, "ground_state": {"method": "r²SCAN+rVV10", "program": "dft", "energy_above_hull_meV_per_atom": 0, "magnetic_order": "none"}, "notes_on_the_results": {"notes": ["The least direct gap is only 0.34 eV in r²SCAN, whose gaps are usually too narrow, so the electronic permittivity and the figures that follow from it may be too large. In our tests r²SCAN's ε∞ was 7% above measurement in GaAs, but 29% in Cu₂O, whose band edge has d states.", "Of the 2.25 that the ions add to the mean permittivity, 1.50 comes from the vibration at 162 cm⁻¹ (kinetic energy 49% Te and 43% In), 0.47 from that at 182 cm⁻¹ (67% In and 33% Te) and 0.22 from that at 46 cm⁻¹ (49% Te, 27% In and 24% Cu). The polar vibrations' mean frequency, weighted by what each adds and taken over inverse squares, is 112 cm⁻¹.", "The lowest optical vibration's kinetic energy is 49% Te, 27% In and 24% Cu, and the highest one's 67% In and 33% Te.", "Spin–orbit coupling may invert the bands, and these values, which leave it out, could then be far off."], "on_the_method": {"known_error": "In our tests against measurements, in r²SCAN, electronic permittivities over 5, in transition metals' compounds, were typically 16% too high (12 crystals), and static ones under 20 in those compounds were 13% off (10, mostly measured at room temperature)."}}, "run_times": {"this_property": ["r²SCAN+rVV10 finite-difference Γ-point phonons with their ground state (4 atoms, 288 k-points): 33 s on 16 vCPUs (AMD EPYC).", "r²SCAN DFPT permittivity and Born charges with their ground state (4 atoms, 288 k-points, 3,072-point k-mesh for the density and further k-points of its own for the field's response): 97 s on 4 vCPUs (AMD EPYC).", "Together these used 15 vCPU-minutes."]}}